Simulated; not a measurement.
{"formula": "Mg12In3Bi", "space_group": "P4/mmm", "property": "relaxed structure and formation energy", "method": {"name": "r²SCAN", "program": "dft", "known_error": "On alloys and other crystals with few anions or none in our tests, it missed measured formation enthalpies by 0.05 eV per atom and volumes by 1.5% on average. Its competing phases and elements may have used any of our builds. Put on one zero, their energies agreed within 0.13 meV per atom in nine of ten, but about one magnetic run in fifty ended in another state."}, "notes": ["A learned potential took the relaxation's first steps, and DFT finished it. No distortion of lower symmetry was looked for, except any that an order of spins or orbitals brings, so the crystal may be unstable against one.", "The values with spin–orbit coupling rest on a further run, with no atom moved. All the others leave it out.", "The hull is built from a list of measured and predicted phases of these elements, in the same method. Most of those were relaxed by a learned potential and then loosely by DFT, which in a few left the potential's cell as it was.", "Without spin–orbit coupling, which lowers free atoms of Tl, Pb, Bi and Po, the cohesive energy is too high.", "The states at the Fermi level are averaged over about 0.1 eV.", "A label such as Mg1 counts that element's sites, in the structure's order.", "The formation energy is relative to hcp Mg, tetragonal In and rhombohedral Bi.", "Our list of phases has no other structure of this formula, so none was compared."], "structure": {"cell": {"a": 4.473, "c": 18.094}, "sites": [["Mg", "1a", 0, 0, 0], ["Mg", "1b", 0, 0, 0.5], ["Mg", "2g", 0, 0, 0.2459], ["Mg", "4i", 0, 0.5, 0.1233], ["Mg", "4i", 0, 0.5, 0.3672], ["In", "1c", 0.5, 0.5, 0], ["In", "2h", 0.5, 0.5, 0.2464], ["Bi", "1d", 0.5, 0.5, 0.5]], "relaxed_in": "r²SCAN", "before_relaxation": {"source": "a calculated one from the Alexandria database", "space_group": "P4/mmm", "cell": {"a": 4.481, "c": 18.426}, "sites": [["Mg", "1a", 0, 0, 0], ["Mg", "1b", 0, 0, 0.5], ["Mg", "2g", 0, 0, 0.2449], ["Mg", "4i", 0, 0.5, 0.1228], ["Mg", "4i", 0, 0.5, 0.3671], ["In", "1c", 0.5, 0.5, 0], ["In", "2h", 0.5, 0.5, 0.2457], ["Bi", "1d", 0.5, 0.5, 0.5]]}}, "values": {"formation_energy_eV_per_atom": -0.113, "energy_above_hull_meV_per_atom": 21, "cohesive_energy_eV_per_atom": 1.99, "band_gap_eV": 0.0, "states_at_fermi_level_per_eV_per_atom": 0.43, "unenhanced_sommerfeld_coefficient_mJ_per_K2_per_mol_of_atoms": 1.0, "density_g_per_cm3": 3.88, "volume_Å3_per_atom": 22.63, "magnetic_order": "none", "formation_energy_with_spin_orbit_eV_per_atom": -0.109, "band_gap_with_spin_orbit_eV": 0.0, "states_at_fermi_level_with_spin_orbit_per_eV_per_atom": 0.43, "dimensions_of_bonding": 3, "is_polar": false, "nearest_neighbours_Å": {"Mg–In": 3.13, "Mg–Mg": 3.13, "Mg–Bi": 3.16}, "neighbours": {"Mg1, Mg3 and Mg4": "8 Mg at 3.13 to 3.16 Å and 4 In at 3.16 Å [cuboctahedron]", "Mg2": "4 Bi at 3.16 Å and 8 Mg at 3.28 Å", "Mg5": "2 In at 3.13 Å, 8 Mg (2 at 3.13, 4 at 3.16 and 2 at 3.28 Å) and 2 Bi at 3.28 Å [cuboctahedron]", "In1 and In2": "12 Mg at 3.13 to 3.16 Å [cuboctahedron]", "Bi": "12 Mg (4 at 3.16 and 8 at 3.28 Å) [cuboctahedron]"}, "lowest_mixture_of_other_formulas": [{"formula": "Mg3In", "space_group": "Pm-3m", "share_of_atoms": 0.75, "formation_energy_eV_per_atom": -0.111, "structure_is_from": "the Materials Project"}, {"formula": "Mg3Bi2", "space_group": "Ia-3", "share_of_atoms": 0.156, "formation_energy_eV_per_atom": -0.324, "structure_is_from": "the Materials Project"}, {"formula": "Mg", "share_of_atoms": 0.094}], "energy_above_that_mixture_meV_per_atom": 21}, "notes_on_the_results": {"notes": ["The relaxed crystal is itself among the listed phases, one from Alexandria.", "No moments survive from a start with parallel spins."]}, "run_times": {"relaxation_and_ground_state": ["The learned potential PET-MAD, first guess at the structure, which DFT may not use (16 atoms): 10 s on 4 vCPUs (AMD EPYC).", "r²SCAN single point, 3 runs (16 atoms): from 12 s (98 k-points, light settings) to 24 s (98 k-points, spin-polarised, light settings) on 4 vCPUs (AMD EPYC), summing to 54 s.", "r²SCAN single point (16 atoms, 676 k-points): 15 s on 16 vCPUs (AMD EPYC).", "r²SCAN relaxation, 2 runs (16 atoms, 4 steps): 10 s (144 k-points) and 27 s (676 k-points) on 16 vCPUs (AMD EPYC).", "r²SCAN single point with band energies (16 atoms, 243 k-points, bands at 77 k-points): 14 s on 16 vCPUs (AMD EPYC).", "r²SCAN single point with density of states (16 atoms, 50 k-points, 400-point k-mesh for the density of states): 13 s on 16 vCPUs (AMD EPYC).", "r²SCAN+SOC single point with density of states (16 atoms, 50 k-points, 400-point k-mesh for the density of states): 22 s on 16 vCPUs (AMD EPYC).", "Together these used 31 vCPU-minutes."]}}